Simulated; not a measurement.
{"defect": "a vacancy of O", "place": "5.4 Å from the electrode's outer plane at interface 1, in the amorphous Al₂O₃", "stack": "amorphous Al₂O₃ between Mo(110) electrodes", "series": ["A vacancy of O, in a stack of amorphous Al₂O₃ between Mo(110) electrodes, by its depth"], "model": "The clean cell has 245 atoms and an area of 112 Å², with sides of 10.3 and 10.9 Å. It repeats the electrode and the oxide with no vacuum, so it's a shorted capacitor with two interfaces, whose outer planes of metal are 18.4 Å apart. The electrode is 5 atomic planes of bcc Mo(110). It has r²SCAN's lattice. The oxide has its exact formula, with no further oxygen for the electrode. So thin a glass lies partly in layers along the electrodes. The learned potential PET-MAD melted the oxide and cooled it over 19 ps to its bulk's density, with springs that kept the electrode whole and the layers from mixing. r²SCAN took the lowest of 3 such stacks, moved oxygen between its faces and its middle to let out a frozen charge, tried 56 local disturbances on it (none of the last round lowered it by over 0.06 eV), and relaxed its atoms and period. It is one model, and a real interface has many structures. A barrier comes from a straight line through the oxide's inner potentials, extended towards the metal, though in a glass they can bend. ", "method": "Plane-wave PAW DFT, with waves that fade out about a cutoff of 510 eV and end at 561, a shifted 2×2×1 k-mesh and 0.2 eV of Gaussian smearing, extrapolated to none. The meta-GGA r²SCAN and the screened hybrid HSE06 each relaxed all the atoms, and the meta-GGA LAK is a single point on r²SCAN's structures. Each functional's last run had a search for lower electronic states, and a free spin unless a note says otherwise. A hybrid gives the oxide the widest gap of these, and is the least suited to the metal. The learned potential PET-MAD relaxed 15 starts at this site. r²SCAN relaxed 4 of the resulting forms and the unrelaxed site, and then the lowest with its ions moved as for a higher and a lower charge. HSE06 began from r²SCAN's lowest, from any near rival of another charge, from the unrelaxed site, and with those moves if a level lay near the Fermi level. Before r²SCAN's lowest form was chosen, another learned potential relaxed 64 distortions of the best so far, and r²SCAN relaxed 3 of the new forms that it gave. The lattice is the clean stack's. Every formation energy includes r²SCAN's step to a 4×4×1 mesh, which is +0.02 eV. The oxide's band edges are its bulk's in the same functional, lined up by the potential at its inner atoms. A glass's lie in the tails of its bands. The cell is neutral, so any charge on the defect comes from the electrodes, whose Fermi level sets it. Every value is for this cell's 8.9 × 10¹³ defects per cm², with no correction to a lone defect. Inside the oxide that density favours smaller charges, lowers a positive defect's levels and raises a negative one's. No value has vibrations or temperature.", "known_errors": "Against 10 measured barriers for electrons, in stacks with stoichiometric interfaces, HSE06 was 1.34 eV off on average (42% of their size), mostly too low. That failed our check, as it did no better between like cases than predicting no change. Against 8 measured barriers for electrons, in stacks with oxidised interfaces, HSE06 was 0.80 eV off on average (25% of their size), mostly too low. That failed our check, as it did no better between like cases than predicting no change. A defect's shift of the barrier had the measured sign in 9 of 9 cases in HSE06, as a median over sites, though 7 of those medians were under 0.1 eV. No formation energy or size of a shift was checked. Where this model's barriers differ from a real gate's, a defect inside the oxide can take another charge there, and its energy differs by about its charge times that. In r²SCAN, doubling the cell's area (at one k-point) lowered the formation energies of charged defects inside the oxide by 0.07 to 0.21 eV in HfO₂ (four cases, averaging 3.5% of their mean size) and by 0.4 to 0.5 eV in SiO₂ (three, 23%). It moved two in amorphous Al₂O₃ by −0.1 and +0.7 eV, the second of which had rebuilt the small cell's glass, and two at an interface by up to 0.06 eV. A harder search, from other random starts, agreed within 0.02 eV in 22 of 23 sampled cases, and lowered one O vacancy in a glass by 1.4 eV (23%). Both used only PET-MAD. Further starts from another learned potential lowered 5 of 50 cases by over 0.1 eV, by a median of 0.4 eV (19%) and up to 4.8, and the method says whether this case had those. No search annealed, so a lower form can still be missed, above all in a glass.", "notes": ["In HSE06 and r²SCAN the bonding also changed over 5 Å from the defect (7 bonds), which is particular to this model, and the bands' shifts include that dipole. Atoms there moved by up to 1.0 Å, so in another cell the energy could differ by half an eV or more.", "In LAK the program warned that some Bader basins are unstable, as they can be in a metal, so those atoms' charges are less sure."], "conventions": "A formation energy exchanges atoms with O₂ molecules. Edges and peaks count from the Fermi level, and the near atoms' places from the defect, with z rising through the oxide from interface 1 to 2. The barrier runs from the Fermi level to the oxide's conduction edge, and HSE06's is for its own relaxed stack. The bands' shift fades towards a far electrode because the two are shorted. A peak is one in the density of Kohn–Sham states on the oxide's atoms near the defect, between −5 and +2.8 eV, and isn't a charge transition level. An orbital of both spins that lay wholly on those atoms would count as two states. The defect's charge state counts from the clean site, and is inferred from the count of electrons, the spin and the electrode's gain of Bader electrons, where those agree. Other charge states are given if they were found within 0.7 eV in r²SCAN, or 0.35 in HSE06. The electrode's gain is a tenth to four fifths of the charge, since the oxide's polarisation offsets part of it, and its outer layer can take part. The energy of moving this site's O atom elsewhere is the vacancy's formation energy plus that of the O in its new place, in a separate cell with r²SCAN's structure, so the two don't interact. A negative scavenging energy means that the electrode's interior would take it. An O that is added at the interface often takes another's site and pushes that one along it or into the oxide, so its energy depends on this model's structure.", "the_site_in_the_clean_stack_in_r²SCAN": [{"atom": "O221", "bonds_angstrom": ["Al 1.67", "Al 1.70"], "bader_charge": -1.7}], "formation_energy_eV": {"HSE06": 4.44, "LAK": 4.94, "r²SCAN": 4.82}, "inferred_charge_state": {"HSE06": "not clear", "LAK": "not clear", "r²SCAN": "not clear"}, "scavenging_energies_eV": {"between the electrode's inner atoms": {"HSE06": 4.03, "LAK": 4.26, "r²SCAN": 4.06}}, "moving_its_O_to_the_nearer_interface_eV": {"HSE06": 0.28, "LAK": 0.55, "r²SCAN": 0.3}, "electron_barrier_of_the_clean_interface_eV": {"HSE06": 1.84, "LAK": 1.63, "r²SCAN": 1.53}, "agreement_of_the_functionals": {"formation_energy": "the same sign in all, with a spread of 0.50 eV, or 11% of its mean size"}, "relaxed_structure": {"HSE06": {"bonds_angstrom": {"Al207": {"O133": 1.8, "O150": 1.81, "O122": 1.83, "O114": 1.85, "O237": 1.96}, "Al174": {"O211": 1.79, "O130": 1.83, "O90": 1.9, "O110": 1.97, "O226": 2.0}}, "distances_across_the_vacancy_angstrom": {"Al207–Al174": {"now": 5.71, "clean": 3.26}}, "new_bonds_between_host_atoms_angstrom": {"Mo68–Al148": 2.99, "O90–Al160": 2.02, "O110–Al174": 1.97, "O110–Al238": 2.01, "O112–Al215": 1.81, "O113–Al186": 1.87, "O130–Al174": 1.83, "O133–Al207": 1.8, "Al168–O241": 2.25, "Al207–O237": 1.96}, "broken_bonds_angstrom": {"Mo68–O133": 3.3, "Mo78–O110": 3.61, "O98–Al129": 2.53, "O112–Al186": 2.96, "O130–Al228": 2.48, "O154–Al216": 2.66, "O161–Al215": 3.45, "O165–Al215": 2.65}, "largest_move_of_a_host_atom_angstrom": {"within 5 Å": 1.39, "beyond": 0.95}, "near_atoms_angstrom": {"O242": [0.47, 0.67, 2.18], "O226": [-0.14, 2.37, 0.28], "O114": [-0.43, -1.39, -2.0], "O90": [1.01, 1.26, -2.04], "Al92": [-0.99, 1.72, 1.79], "Al207": [-0.91, -2.68, -0.77], "O150": [0.64, -2.87, 0.15], "Al160": [0.93, -0.62, -2.79], "Al174": [1.61, 2.44, -0.68], "O212": [-2.6, 1.47, 1.08], "O211": [2.65, 1.7, 0.57], "O204": [-3.01, 0.32, -1.35], "Al177": [1.88, 1.7, 2.18], "Al225": [-0.27, -0.5, 3.33], "O152": [2.34, -1.6, -1.9], "O187": [-3.1, -1.13, 1.2], "O113": [-0.33, -2.22, 2.85], "O122": [-2.62, -2.32, -1.31], "O237": [-1.64, -3.67, 0.75], "O133": [-0.94, -3.81, -2.17], "O130": [1.47, 4.24, -0.33], "O110": [2.86, 3.04, -2.08]}}, "r²SCAN": {"bonds_angstrom": {"Al207": {"O133": 1.8, "O150": 1.82, "O122": 1.84, "O114": 1.85, "O237": 1.96}, "Al174": {"O211": 1.78, "O130": 1.84, "O90": 1.91, "O110": 1.96, "O226": 1.99}}, "distances_across_the_vacancy_angstrom": {"Al207–Al174": {"now": 5.72, "clean": 3.25}}, "new_bonds_between_host_atoms_angstrom": {"Mo68–Al148": 2.99, "O90–Al160": 2.0, "O110–Al174": 1.96, "O110–Al238": 2.01, "O112–Al215": 1.83, "O113–Al186": 1.87, "O130–Al174": 1.84, "O133–Al207": 1.8, "Al168–O241": 2.23, "Al207–O237": 1.96}, "broken_bonds_angstrom": {"Mo68–O133": 3.29, "Mo78–O110": 3.61, "O98–Al129": 2.54, "O112–Al186": 2.9, "O130–Al228": 2.48, "Al135–O198": 3.22, "O154–Al216": 2.7, "O161–Al215": 3.4, "O165–Al215": 2.53}, "largest_move_of_a_host_atom_angstrom": {"within 5 Å": 1.37, "beyond": 0.92}}}, "other_minima_without_the_electronic_search": {"HSE06": [{"eV_higher": 0.03}, {"eV_higher": 0.99}], "r²SCAN": [{"eV_higher": 0.1}, {"eV_higher": 0.4}, {"eV_higher": 0.87}]}, "electrons": {"HSE06": {"oxide_edges_nearest_the_defect_in_the_clean_stack_eV": {"valence": -3.62, "conduction": 1.82}, "those_edges_as_the_layer_of_defects_shifts_them_eV": {"valence": -3.68, "conduction": 1.76}, "peaks_that_it_adds_in_that_gap": "none found", "bader_electrons_gained_by_the_electrode": 0.51, "bader_charges": {"Al207": 2.57, "Al174": 2.58}, "their_changes_from_the_clean_stack": {"Al207": 0.0, "Al174": 0.0}, "spin_on_the_near_atoms_muB": 0.0, "shift_of_the_oxide's_bands_eV_by_distance_from_that_interface": {"4 Å": -0.09, "8 Å": -0.04, "10 Å": -0.12, "12 Å": -0.09, "15 Å": -0.07}}, "LAK": {"oxide_edges_nearest_the_defect_in_the_clean_stack_eV": {"valence": -2.9, "conduction": 1.58}, "those_edges_as_the_layer_of_defects_shifts_them_eV": {"valence": -2.95, "conduction": 1.53}, "peaks_that_it_adds_in_that_gap": "none found", "bader_electrons_gained_by_the_electrode": 0.38, "bader_charges": {"Al207": 2.58, "Al174": 2.59}, "their_changes_from_the_clean_stack": {"Al207": 0.0, "Al174": 0.0}, "spin_on_the_near_atoms_muB": 0.0, "shift_of_the_oxide's_bands_eV_by_distance_from_that_interface": {"4 Å": -0.07, "8 Å": -0.04, "10 Å": 0.0, "12 Å": -0.01, "15 Å": -0.06}}, "r²SCAN": {"oxide_edges_nearest_the_defect_in_the_clean_stack_eV": {"valence": -2.88, "conduction": 1.5}, "those_edges_as_the_layer_of_defects_shifts_them_eV": {"valence": -2.91, "conduction": 1.46}, "peaks_that_it_adds_in_that_gap": "none found", "bader_electrons_gained_by_the_electrode": 0.48, "bader_charges": {"Al207": 2.58, "Al174": 2.59}, "their_changes_from_the_clean_stack": {"Al207": 0.0, "Al174": 0.0}, "spin_on_the_near_atoms_muB": 0.0, "shift_of_the_oxide's_bands_eV_by_distance_from_that_interface": {"4 Å": -0.07, "8 Å": -0.02, "10 Å": 0.0, "12 Å": -0.01, "15 Å": -0.06}}}, "run_times": ["search of the defect's forms with the learned potential PET-MAD, 3 runs (244 to 246 atoms): 175 to 590 s each on 16 vCPUs (AMD EPYC).", "relaxation with r²SCAN, 24 runs (244 to 246 atoms): 64 to 1,722 s each on 16 vCPUs (AMD EPYC, Intel Xeon).", "single point with r²SCAN, 9 runs (244 to 246 atoms): 315 to 1,343 s each on 16 vCPUs (AMD EPYC).", "relaxations with a learned potential, and not DFT, 3 runs (244 to 246 atoms): 9 to 15 s each on one shared H100.", "single point with HSE06, 6 runs (244 to 246 atoms): 130 to 169 s each on one H200.", "relaxation with HSE06, 4 runs (244 to 245 atoms): 34 to 49 s each on one H200.", "relaxation with HSE06 (245 atoms): 29 s on one H100.", "single point with LAK, 5 runs (244 to 246 atoms): 856 to 3,012 s each on 16 vCPUs (AMD EPYC).", "survey of an interstitial's places with the learned potential PET-MAD, 2 runs (246 atoms): 113 to 163 s each on 16 vCPUs (AMD EPYC).", "single point with PBEsol, 3 runs (245 to 246 atoms): 399 to 832 s each on 16 vCPUs (AMD EPYC, Intel Xeon)."]}